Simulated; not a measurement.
{"title": "HCl breaking the Si–O back bond of (*O)₃SiF, on α-cristobalite SiO₂(101) with 4.9 NH₂ per nm²", "sort": "cleavage of a back bond", "process": "chemical etching, by neutral molecules or atoms in a vacuum, with no ions, light or solvent", "equation": "(*O)₃SiF + HCl(g) → (*O)₂SiClF + *OH", "notation": "A star marks an atom that is bound to the rest of the solid, a dot a dangling bond, and (g) one molecule or atom in the gas.", "surface": "α-cristobalite SiO₂(101) with 4.9 NH₂ per nm². On the reacting Si atom, F took the place of NH₂.", "molecules": ["HCl, hydrogen chloride"], "series": [{"series": "A molecule breaks one of a surface atom's bonds (the proton's relay: none; the surface: α-cristobalite SiO₂(101) with 4.9 NH₂ per nm²; the site: 1; the bond: to *O (a back bond); the atom's end groups: F; the atom's bonds to the solid: 3)", "what_changes": "the etchant", "here": "HCl"}, {"series": "A molecule breaks one of a surface atom's bonds (the etchant: HCl; the proton's relay: none; the surface: α-cristobalite SiO₂(101) with 4.9 NH₂ per nm²; the site: 1; the bond: to *O (a back bond); the atom's bonds to the solid: 3)", "what_changes": "the atom's end groups", "here": "F"}, {"series": "A molecule breaks one of a surface atom's bonds (the etchant: HCl; the proton's relay: none; the atom's end groups: F; the atom's bonds to the solid: 3; the kind of bond: one to the solid)", "what_changes": "the surface and its site, and where an atom has unlike bonds the one that breaks", "here": "α-cristobalite SiO₂(101) with 4.9 NH₂ per nm²; site 1; (*O)₃SiF; bond to *O (a back bond)"}, {"series": "A molecule breaks one of a surface atom's bonds (the etchant: HCl; the proton's relay: none; the surface: α-cristobalite SiO₂(101) with 4.9 NH₂ per nm²; the site: 1; the atom's end groups at first: F; the kind of bond: one to the solid; the earlier steps' gas: HF)", "what_changes": "the number of earlier steps on that atom", "here": "0, (*O)₃SiF, bond to *O (a back bond)"}], "method": {"slab": "The slab was cut from the bulk crystal, with two sheets of tetrahedra. Its lowest layers are held at the bulk's places, and their cut bonds are capped with H. Its top was annealed with the learned potential PET-MAD-S 1.6, and r²SCAN+rVV10 then chose among several forms. For this record DFT relaxed all but the 40 held atoms of the slab's 118 (Si₃₂N₇H₂₂O₅₆F), in a periodic cell of 12.86 by 12.86 Å at 99° (1.63 nm²) that is 22.5 Å high. The cell's sides and the held atoms' places were set beforehand, with our DFT code, another plane-wave PAW code.", "dft": "Plane-wave PAW DFT in VASP 6.6.1, with a cutoff of 500 eV, the Γ point alone, Gaussian smearing of 0.01 eV and a dipole correction. Each gas is one molecule in a box, at the same cutoff. The PAW datasets are VASP's Cl_h, F_GW_new, H_GW, N_GW_new, O_GW_new and Si, whose projectors are applied in real space on slabs. Structures were converged on r²SCAN+rVV10's own forces, to 0.03 eV/Å unless a doubt says otherwise, by our optimiser, in which a learned potential only chooses the next point. Each energy is then a single point from a fresh start, with its total moment held at a whole number. Where a closed shell on a slab had orbitals that polarise easily, or a narrow gap, a start with opposed moments was tried too, and a triplet if that won, if the gap was narrow or, in r²SCAN+rVV10, if one atom had filled and empty levels close together. A molecule with a small gap was tried at other total moments. Other methods began from r²SCAN+rVV10's moments, and on a slab kept an open shell's total. The lowest state is given, and that search can miss a lower one. The values in HSE06-D3(BJ), rev-vdW-DF2 and RPBE are such single points on r²SCAN+rVV10's structures, and not those methods' own minima or saddles. RPBE has no dispersion term, so can put a state that dispersion binds, as it does a large adsorbed molecule, far too high. Short launches in RPBE start each run, seed its spins, and print the charges of r²SCAN+rVV10's orbitals, which they then hold still. Their energies and forces, of which VASP can warn, aren't used. HSE06's exact exchange is on VASP's coarser grid (PRECFOCK = Fast), which by an estimate puts about 1% of such cases off by 0.02 to 0.05 eV, or over 10% of a small value.", "search": "Paths were searched with the potential PET-MAD (PET-MAD-S 1.6, learned from r²SCAN without spin), with D3(BJ) added. From 3 choices of reacting atoms it relaxed 165 poses with the bonds half made, tried to climb from 17 of them to saddles, and drove the bonds from 16 other starts, and found 15 paths, repeats included. 4 of the lowest paths were then tried in DFT. The record gives one that runs downhill from the gas if there is one, and otherwise the lowest, preferring those without side reactions. Each saddle has a negative curvature in DFT, and was followed down on both sides. A lower path, or another reaction altogether, may exist. Any barrier between the gas and the path's start wasn't searched for in DFT. Beside those counts, a second search from 29 new starts, with another learned potential, offered DFT two further paths. The path that is given came from it. The lowest product was also sought by a second search, from new starts. Adsorbed forms were then sought again, by 113 relaxations on PET-MAD, this time also keeping those in which a proton passes to a base. Some began on the nearby NH₂ groups, which was only tried for hydrogen halides. DFT relaxed 4 of the new forms, which gave the adsorbed complex.", "clusters": "A value “on a cluster” is the slab's in HSE06-D3(BJ), plus the named method's less HSE06-D3(BJ)'s on H11ClFNO3Si3, which is cut from each structure around the reacting atoms, with H on its 8 cut bonds. A gas is its own cluster. Those runs are PySCF's, all-electron and scalar-relativistic (X2C), with density fitting and no counterpoise correction. The functionals are in x2c-TZVPPall with added diffuse functions, and the VV10 and rVV10 terms are evaluated on densities that were converged without them. CCSD(T) is on restricted Hartree–Fock orbitals in x2c-TZVPPall, with a frozen core, and without the empty natural orbitals that MP2 and HSE06 hardly fill. MP2 adds those orbitals and the step to x2c-QZVPPall with diffuse functions, without extrapolating. Whatever the cluster leaves out, such as most of a molecule's binding by dispersion, stays the hybrid's. As a test of the cut, the change from r²SCAN+rVV10 to HSE06-D3(BJ) in the barrier differs by 0.04 eV between cluster and slab, or 2% of that value. In six steps of deposition, ωB97M-V's values on a cluster lay a mean 0.07 eV (6%) from its values on the whole slab in our DFT code, mostly binding more, and 0.19 eV (25%) for one adsorption.", "zero_point_terms": "They are harmonic, from the vibrations of 8 atoms at and around the reacting bonds, with all the others held. DFT's are from central differences of 0.03 Å, which soften the turning of an X–H, so that a free H₂'s or HF's reads up to about 200i cm⁻¹. "}, "known_errors": ["Where 17 saddles from the same search were set against experiments, mostly for small molecules on silicon and metals, r²SCAN+rVV10's energy from the gas was off by 0.38 eV on average (70% of their mean size), and too low in 16. Against seven measured activation energies of eliminations from silanes, halodisilanes and germanes in the gas, r²SCAN+rVV10 with zero-point terms was off by 0.18 eV on average (8%), and missed our mark on the changes between like reactions (0.28 eV off, or about 100% of their mean size). On those molecules ωB97M-V (7%) and CCSD(T) (5%) met our marks. The highest step of one atom's removal didn't predict the measured activation energies of eight whole etches of Si and SiO₂, and missed our mark. Three of those, all by halogens or their atoms, had a stage for which no path to a stable product was found, and the other five were off by 0.8 eV on average (about 80%). These checks, and any counts of repeated searches, are from calculations in our DFT code, another code. The quickest 26 of 28 steps that were searched afresh in both codes had the same sort of outcome, though in one a search found only a part of the path. Their r²SCAN+rVV10 barriers and other energies differed by a mean 0.018 eV (under 2%), and by at most 0.05 eV but for two reaction energies (0.13 and 0.28 eV), whose searches probably found different products. The other 2 weren't compared.", "In a random 44 steps with a whole barrier, a harder search from another seed moved that by a mean 0.04 eV (3%), and lowered no highest saddle by over 0.05 eV, but in two it found only a barrier 0.3 or 0.5 eV (5 or 48%) higher. Of eight with a partial or stray path, it lowered one by 1.05 eV (75% of those barriers' mean). Of 11 with no barrier, it gave a saddle in one. ", "Energies are electronic ones, extrapolated to no smearing, with no zero-point, thermal or entropy terms and no spin–orbit coupling. They hold for this slab and coverage, and the slab's size wasn't varied for this case.", "A lower adsorbed form may still lie nearby. "], "doubts": ["Some of these results are doubtful; see the notes after them."], "reacting_bonds": {"mechanism_searched": "The reacting Si atom gains Cl, and the O atom from which it parts gains H.", "site_and_mechanism": "directly", "bonds_to_form": ["Si81–Cl119", "O78–H120"], "bonds_to_break": ["Cl119–H120", "Si81–O78"]}, "outcome": "One saddle was found on the path.", "values": [{"quantity": "barrier", "definition": "The energy of the saddle less that of the adsorbed complex. The path itself starts 0.30 eV above the latter, and no barrier between those two was calculated.", "eV": {"r²SCAN+rVV10": 1.75, "CCSD(T) on a cluster": 1.8, "HSE06-D3(BJ)": 1.81, "rev-vdW-DF2": 1.63, "RPBE": 1.78, "ωB97M-V on a cluster": 1.69}, "agreement": "The slab's 3 methods with dispersion span 0.18 eV, or 10% of r²SCAN+rVV10's value.", "zero_point_term_to_add_eV": {"r²SCAN+rVV10": 0.0}}, {"quantity": "saddle's energy from the gas", "definition": "The energy of the saddle less that of the reactants apart. It's negative where the saddle lies below the gas's level.", "eV": {"r²SCAN+rVV10": 1.03, "CCSD(T) on a cluster": 1.27, "HSE06-D3(BJ)": 1.1, "rev-vdW-DF2": 0.99, "RPBE": 1.48, "ωB97M-V on a cluster": 1.11}, "agreement": "The slab's 3 methods with dispersion agree on the sign, and span 0.11 eV, or 11% of r²SCAN+rVV10's value. RPBE, without dispersion, has the same sign as r²SCAN+rVV10.", "zero_point_term_to_add_eV": {"r²SCAN+rVV10": 0.12}}, {"quantity": "reverse barrier", "definition": "The energy of the saddle less that of the path's end.", "eV": {"r²SCAN+rVV10": 0.41, "CCSD(T) on a cluster": 0.47, "HSE06-D3(BJ)": 0.41, "rev-vdW-DF2": 0.32, "RPBE": 0.38, "ωB97M-V on a cluster": 0.42}, "agreement": "The slab's 3 methods with dispersion span 0.09 eV, or 22% of r²SCAN+rVV10's value.", "zero_point_term_to_add_eV": {"r²SCAN+rVV10": 0.0}}, {"quantity": "adsorption energy", "definition": "The energy of the adsorbed complex less that of the reactants apart. It's negative where the gas binds, and includes a proton's move to a base. Only places near the reacting sites were searched.", "eV": {"r²SCAN+rVV10": -0.72, "CCSD(T) on a cluster": -0.53, "HSE06-D3(BJ)": -0.72, "rev-vdW-DF2": -0.64, "RPBE": -0.3, "ωB97M-V on a cluster": -0.58}, "agreement": "The slab's 3 methods with dispersion agree on the sign, and span 0.08 eV, or 11% of r²SCAN+rVV10's value. RPBE, without dispersion, has the same sign as r²SCAN+rVV10.", "zero_point_term_to_add_eV": {"r²SCAN+rVV10": 0.12}}, {"quantity": "reaction energy", "definition": "The energy of the path's end less that of the reactants apart. It's negative where the step releases energy. The product is the minimum in which this path ends, and may not be the lowest.", "eV": {"r²SCAN+rVV10": 0.63, "CCSD(T) on a cluster": 0.8, "HSE06-D3(BJ)": 0.68, "rev-vdW-DF2": 0.67, "RPBE": 1.1, "ωB97M-V on a cluster": 0.69}, "agreement": "The slab's 3 methods with dispersion agree on the sign, and span 0.05 eV, or 8% of r²SCAN+rVV10's value. RPBE, without dispersion, has the same sign as r²SCAN+rVV10.", "zero_point_term_to_add_eV": {"r²SCAN+rVV10": 0.12}}, {"quantity": "reaction energy to the lowest product found", "definition": "The same equation's energy, to the lowest product of a separate search over sites and conformers, which a learned potential proposed and DFT relaxed. No path to that product was calculated. This case's series take this value. Its route or site: directly. In it O57 is bonded to H120 and Si53; Si81 is bonded to F118, O78, O85 and Cl119; Cl119 is bonded to Si81; H120 is bonded to O57.", "eV": {"r²SCAN+rVV10": 0.07, "HSE06-D3(BJ)": 0.09, "rev-vdW-DF2": 0.09, "RPBE": 0.53}, "agreement": "The slab's 3 methods with dispersion agree on the sign, and span 0.02 eV. RPBE, without dispersion, has the same sign as r²SCAN+rVV10."}], "rate_constants": {"about": "log₁₀ of rates in s⁻¹ over one saddle at one site, by harmonic transition-state theory. Each takes its method's energies, and r²SCAN+rVV10's quantum vibrations of the atoms that the zero-point terms cover, with those under 50 cm⁻¹ raised to that. The spread is that of the methods with dispersion. It isn't the whole error, since tunnelling, other paths, anharmonic motion and the other atoms' entropy are left out. None is given where a barrier is too low for the theory, or from a molecule that the method binds by under 3kT. They haven't been checked against measurements, and aren't rates of growth or etching.", "tables": [{"of": "From the gas over the saddle. It's for a free site and an ideal gas at 1 Torr, and holds while adsorbed molecules mostly desorb again. None is given where they would mostly fill the site.", "rates": [{"celsius": 25, "log10_per_second": {"r²SCAN+rVV10": null, "CCSD(T) on a cluster": -21.1, "HSE06-D3(BJ)": null, "rev-vdW-DF2": -16.4, "RPBE": -24.7, "ωB97M-V on a cluster": -18.5}}, {"celsius": 250, "log10_per_second": {"r²SCAN+rVV10": -8.8, "CCSD(T) on a cluster": -11.1, "HSE06-D3(BJ)": -9.4, "rev-vdW-DF2": -8.4, "RPBE": -13.2, "ωB97M-V on a cluster": -9.6}, "spread_in_decades": 2.7}, {"celsius": 600, "log10_per_second": {"r²SCAN+rVV10": -4.3, "CCSD(T) on a cluster": -5.7, "HSE06-D3(BJ)": -4.7, "rev-vdW-DF2": -4.1, "RPBE": -6.9, "ωB97M-V on a cluster": -4.8}, "spread_in_decades": 1.6}]}, {"of": "From the adsorbed complex over the saddle. The molecule can desorb instead, so this doesn't rank gases by how readily they react. ", "rates": [{"celsius": 25, "log10_per_second": {"r²SCAN+rVV10": -17.4, "CCSD(T) on a cluster": -18.2, "HSE06-D3(BJ)": -18.3, "rev-vdW-DF2": -15.3, "RPBE": -17.8, "ωB97M-V on a cluster": -16.3}, "spread_in_decades": 3.0}, {"celsius": 250, "log10_per_second": {"r²SCAN+rVV10": -4.4, "CCSD(T) on a cluster": -4.9, "HSE06-D3(BJ)": -5.0, "rev-vdW-DF2": -3.3, "RPBE": -4.7, "ωB97M-V on a cluster": -3.8}, "spread_in_decades": 1.7}, {"celsius": 600, "log10_per_second": {"r²SCAN+rVV10": 2.5, "CCSD(T) on a cluster": 2.2, "HSE06-D3(BJ)": 2.2, "rev-vdW-DF2": 3.2, "RPBE": null, "ωB97M-V on a cluster": 2.9}, "spread_in_decades": 1.0}]}, {"of": "Backwards from the path's end over the saddle.", "rates": [{"celsius": 25, "log10_per_second": {"r²SCAN+rVV10": 5.4, "CCSD(T) on a cluster": 4.3, "HSE06-D3(BJ)": 5.2, "rev-vdW-DF2": 6.9, "RPBE": 5.8, "ωB97M-V on a cluster": 5.1}, "spread_in_decades": 2.6}, {"celsius": 250, "log10_per_second": {"r²SCAN+rVV10": 8.3, "CCSD(T) on a cluster": 7.7, "HSE06-D3(BJ)": 8.2, "rev-vdW-DF2": 9.1, "RPBE": 8.5, "ωB97M-V on a cluster": 8.1}, "spread_in_decades": 1.4}, {"celsius": 600, "log10_per_second": {"r²SCAN+rVV10": 9.8, "CCSD(T) on a cluster": 9.5, "HSE06-D3(BJ)": 9.8, "rev-vdW-DF2": 10.3, "RPBE": 10.0, "ωB97M-V on a cluster": 9.7}, "spread_in_decades": 0.8}]}]}, "notes": ["In the adsorbed complex a proton is already shared or has passed to a base, and no other bond has changed. That is the lowest state found before the highest saddle."], "states": {"about": "All of these are r²SCAN+rVV10's, unless a key names another method. An atom's number is its place in the cell, and a bonded neighbour is any atom within about 1.3 times the sum of the covalent radii, which at a saddle can be a mere contact. Energies count from the surface before the step, with any arriving gas far away. An imaginary wavenumber is from DFT's curvature along a direction that the optimiser's model gave, so its size is roughly a lower limit. Stiff vibrations are the harmonic ones above 1300 cm⁻¹, of the atoms around the reacting bonds alone. A slab's gap and edges are those of the whole thin slab at its k-points, surface states and underside included, so they aren't the material's own. Where a molecule has no bound empty level, its LUMO is a state of its box. The dipole is the whole cell's, and is positive where its positive end is on top. Bader's charges are from VASP's smooth valence density, in basins that critic2 found, and in tests lay up to 0.23 e from those of our DFT code (about 6% of Si's, and 10% of H's). ", "in_order": [{"state": "the surface before the step", "is": "a minimum", "lengths_Å": {"Si81–O78": 1.61}, "bonded_neighbours_Å": {"O78": "Si81 1.61, Si54 1.63", "Si81": "F118 1.59, O78 1.61, O85 1.61, O57 1.61"}, "bader_charges_e": {"O78": -1.63, "Si81": 3.26}, "gap_eV": {"r²SCAN+rVV10": 5.26, "HSE06-D3(BJ)": 5.93}, "band_edges_from_the_vacuum_eV": {"r²SCAN+rVV10": {"highest_filled": -5.86, "lowest_empty": -0.6}, "HSE06-D3(BJ)": {"highest_filled": -6.62, "lowest_empty": -0.69}}, "dipole_e_Å": 1.04, "angles_deg": {"Si81–O78–Si54": 139}}, {"state": "the arriving gas", "is": "a molecule of HCl", "lengths_Å": {"Cl119–H120": 1.28}, "stiff_vibrations_per_cm": [2979], "bonded_neighbours_Å": {"Cl119": "H120 1.28", "H120": "Cl119 1.28"}, "bader_charges_e": {"Cl119": -0.3, "H120": 0.3}, "homo_lumo_gap_eV": {"r²SCAN+rVV10": 7.79, "HSE06-D3(BJ)": 8.3}}, {"state": "the adsorbed complex", "is": "a minimum off the path, the lowest that was found before the step's heavy atoms react, which may lie at another site", "energy_eV": -0.72, "lengths_Å": {"Cl119–H120": 1.81, "H120–N110": 1.11, "Cl119–H114": 2.24}, "stiff_vibrations_per_cm": [1976], "bonded_neighbours_Å": {"N110": "H116 1.02, H113 1.03, H120 1.11, Si83 1.79", "H114": "N111 1.03", "Cl119": "none", "H120": "N110 1.11"}, "bader_charges_e": {"N110": -1.57, "H114": 0.48, "Cl119": -0.76, "H120": 0.53, "sum over the atoms from the gas": -0.23}, "gap_eV": {"r²SCAN+rVV10": 4.82, "HSE06-D3(BJ)": 5.44}, "dipole_e_Å": 0.18, "other_bonds_since_the_reactants": "N110–H120 formed"}, {"state": "the path's start", "is": "a minimum", "energy_eV": -0.42, "lengths_Å": {"Si81–Cl119": 3.91, "O78–H120": 3.12, "Cl119–H120": 1.3, "Si81–O78": 1.61}, "stiff_vibrations_per_cm": [2609], "bonded_neighbours_Å": {"O78": "Si81 1.61, Si54 1.63", "Si81": "F118 1.58, O85 1.61, O78 1.61, O57 1.61", "Cl119": "H120 1.30", "H120": "Cl119 1.30"}, "bader_charges_e": {"O78": -1.63, "Si81": 3.26, "Cl119": -0.41, "H120": 0.39, "sum over the atoms from the gas": -0.02}, "gap_eV": {"r²SCAN+rVV10": 5.31, "HSE06-D3(BJ)": 6.03}, "dipole_e_Å": 0.82}, {"state": "the saddle", "is": "a saddle", "energy_eV": 1.03, "lengths_Å": {"Si81–Cl119": 2.21, "O78–H120": 0.98, "Cl119–H120": 2.21, "Si81–O78": 1.93}, "angles_deg": {"H120–Cl119–Si81": 63, "O78–Si81–Cl119": 79, "Cl119–H120–O78": 107, "Si81–O78–H120": 101}, "stiff_vibrations_per_cm": [3523], "bonded_neighbours_Å": {"O78": "H120 0.98, Si54 1.70, Si81 1.93", "Si81": "O85 1.61, O57 1.66, O78 1.93, F118 1.62, Cl119 2.21", "Cl119": "Si81 2.21", "H120": "O78 0.98"}, "bader_charges_e": {"O78": -1.51, "Si81": 3.19, "Cl119": -0.75, "H120": 0.67, "sum over the atoms from the gas": -0.08}, "gap_eV": {"r²SCAN+rVV10": 5.41, "HSE06-D3(BJ)": 6.17}, "dipole_e_Å": 0.72}, {"state": "the path's end", "is": "a minimum", "energy_eV": 0.63, "lengths_Å": {"Si81–Cl119": 2.04, "O78–H120": 0.97, "Cl119–H120": 3.5, "Si81–O78": 2.76}, "stiff_vibrations_per_cm": [3746], "bonded_neighbours_Å": {"O78": "H120 0.97, Si54 1.63", "Si81": "F118 1.59, O85 1.60, O57 1.61, Cl119 2.04", "Cl119": "Si81 2.04", "H120": "O78 0.97"}, "bader_charges_e": {"O78": -1.49, "Si81": 3.19, "Cl119": -0.76, "H120": 0.68, "sum over the atoms from the gas": -0.08}, "gap_eV": {"r²SCAN+rVV10": 5.29, "HSE06-D3(BJ)": 6.01}, "dipole_e_Å": 0.75}]}, "structures": {"about": "Positions in Å of the reacting groups and the atoms that hold them, with the vacuum along +z. The minima and saddles are r²SCAN+rVV10's. The slab is periodic in its plane, so two bonded atoms may be printed a cell apart.", "the path's start": "Si54 4.68 0.39 11.30; O57 7.37 -1.62 11.72; O78 5.88 0.44 12.39; Si81 7.20 -0.41 12.77; O85 8.50 0.54 12.84; F118 7.02 -1.03 14.21; Cl119 6.58 2.54 15.26; H120 5.94 2.98 14.20", "the saddle": "Si54 4.74 0.34 11.30; O57 7.39 -1.58 11.84; O78 6.11 0.47 12.29; Si81 7.49 -0.57 13.15; O85 8.70 0.46 12.90; F118 7.97 -1.72 14.19; Cl119 6.54 0.39 14.91; H120 6.00 1.20 12.93", "the path's end": "Si54 4.79 0.42 11.34; O57 7.66 -1.80 12.16; O78 6.08 0.71 12.28; Si81 8.05 -0.86 13.41; O85 8.67 0.54 12.94; F118 9.15 -1.53 14.34; Cl119 6.53 -0.75 14.77; H120 6.57 1.53 12.11"}, "notes_on_the_results": {"doubts": ["Its top sheet keeps the crystal's tilts. In r²SCAN+rVV10 another pattern of tilts is lower, by 9 meV for each NH₂."]}, "run_times": ["search for the lowest product with the learned potential PET-MAD and D3(BJ) (120 atoms): 528 s on 16 vCPUs (AMD EPYC).", "search for the step's paths with the learned potential PET-MAD and D3(BJ) (120 atoms): 4,514 s on 16 vCPUs (AMD EPYC).", "starts for a second search with the learned potential PET-MAD and D3(BJ) (120 atoms): 567 s on 8 vCPUs (AMD EPYC).", "searches for saddles and their ends with a learned potential, and not DFT (120 atoms): 52 s on one shared H100.", "single points on a second search's paths with the learned potential PET-MAD and D3(BJ) (120 atoms): 85 s on 4 vCPUs (Intel Xeon).", "first guesses at the step's saddles with the learned potential PET-MAD and D3(BJ) (120 atoms): 253 s on 16 vCPUs (Intel Xeon).", "relaxations with a learned potential, and not DFT (120 atoms): 24 s on one shared H100.", "checks of the proposed structures with the learned potential PET-MAD and D3(BJ) (120 atoms): 26 s on 8 vCPUs (Intel Xeon).", "search for adsorbed complexes with the learned potential PET-MAD and D3(BJ) (120 atoms): 552 s on 16 vCPUs (AMD EPYC).", "single points of a molecule or a capped cluster in HSE06-D3(BJ), ωB97M-V, r²SCAN+rVV10, in a triple-zeta basis, in PySCF, 6 runs (2 to 20 atoms): 6 to 199 s each on 8 vCPUs (AMD EPYC, Intel Xeon).", "CCSD(T) of a molecule or a capped cluster in a triple-zeta basis, with MP2 in a quadruple-zeta one, in PySCF, 5 runs (18 to 20 atoms): 481 to 998 s each on 16 vCPUs (AMD EPYC, Intel Xeon).", "CCSD(T) of a molecule or a capped cluster in a triple-zeta basis, with MP2 in a quadruple-zeta one, in PySCF (2 atoms): 8 s on 8 vCPUs (AMD EPYC)."]}